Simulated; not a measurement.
{"material": "amorphous Ba₀.₇Nb₀.₃O₁.₄₅ on GaN", "family": "amorphous insulators on GaN and silicon carbide", "design": {"channel": "GaN", "host": "Ba", "guest": "Nb", "share": 0.3, "nitrogen": 0}, "what": "one periodic stack of amorphous Ba₀.₇Nb₀.₃O₁.₄₅ and GaN(0001), with two interfaces", "formula": "Ba28Ga120Nb12H18N120O67", "method": "Quenched from the melt with the learned potential PET-MAD, and partly relaxed in r²SCAN with the channel's inner planes held. The barriers use this stack's line-up, HSE06 edges for the channel, and dielectric-dependent PBE0 edges for the vibrating glass. The channel is two mirrored halves, whose backs are capped with hydrogen and face each other across a gap.", "check_against_measurements": {"summary": "Barriers for holes were compared with 18 photoemission values from three groups, mostly of simple oxides on GaN. A change of insulator within one group's values was 0.63 eV off, against 1.03 eV for predicting no change, but among the metal oxides alone it was hardly better than predicting no change. Barriers for electrons failed the same check (1.6 eV off, no better than no change), and oxynitrides, the interface's own dipole and the other properties are unchecked.", "properties": {"barrier for holes": {"bar": "missed, with an error in a change of 0.63 eV, where 0.5 was allowed and predicting no change gives 1.03", "least_change_taken_as_resolved": "0.65 eV"}}, "failed": {"barrier for electrons": "an error in a change of 1.63 eV, against a bar of 0.50 and 1.60 for predicting no change"}}, "known_limit": "Against 12 measured cases on GaN and SiC, ten of this method's conduction edges were within about 0.8 eV, as often high as low. MgO's was about 3 eV too low, and that of an oxide of Al and Ti 1.5 eV too high. So a change in the barrier for electrons between insulators was no better than predicting none.", "caveats": ["By our own rule, a cell is partly crystallised if its cations' strongest Bragg peak is over half a perfect crystal's. Glassy ones have 0.15 to 0.4 of it, and some lie between.", "The hybrid's gaps of these glasses can miss those of real films by about 2 eV either way. Silica's is 9.9 eV against a measured 8.9 (Afanas'ev and Stesmans, 2000), and MgO's barriers on GaN are 2.3 eV for holes and 0.1 for electrons, against a measured 1.2 and 2.8 (Supardan and colleagues, 2019)."], "quench_ps": 13.8, "partly_crystallised": false, "strongest_bragg_peak_of_the_cations": 0.221, "barriers_ev": {"electrons": 2.335, "holes": -0.413}, "r2scan_gap_at_one_k_point_ev": 1.057, "largest_force_left_ev_angstrom": 0.148, "structure_from_learned_potential": {"lattice_angstrom": [[9.567, 5.524, 0.0], [-9.567, 5.524, 0.0], [0.0, 0.0, 52.381]], "sites_fractional": [["Ga", 0.0262, 0.5054, 0.5349], ["Ga", 0.1724, 0.8451, 0.5396], ["Ga", 0.9934, 0.9959, 0.5275], ["Ga", 0.1815, 0.3372, 0.5369], ["Ga", 0.3165, 0.6548, 0.5341], ["Ga", 0.3269, 0.1851, 0.5355], ["Ga", 0.5032, 0.5006, 0.5273], ["Ga", 0.663, 0.8305, 0.537], ["Ga", 0.5036, 0.9971, 0.5381], ["Ga", 0.6664, 0.3321, 0.5372], ["Ga", 0.8407, 0.6632, 0.5377], ["Ga", 0.8364, 0.1678, 0.5376], ["N", 0.1688, 0.6834, 0.5219], ["N", 0.339, 0.0147, 0.5265], ["N", 0.1574, 0.1626, 0.5207], ["N", 0.3372, 0.5012, 0.5216], ["N", 0.4924, 0.8245, 0.5243], ["N", 0.5027, 0.334, 0.522], ["N", 0.6732, 0.6676, 0.5239], ["N", 0.8264, 0.9972, 0.523], ["N", 0.6686, 0.1657, 0.5245], ["N", 0.8435, 0.4961, 0.5254], ["N", 0.0019, 0.8325, 0.5238], ["N", 0.0074, 0.3295, 0.5241], ["Ga", 0.1664, 0.6693, 0.4854], ["Ga", 0.3342, 0.0014, 0.4878], ["Ga", 0.1672, 0.1677, 0.4843], ["Ga", 0.3317, 0.5001, 0.4845], ["Ga", 0.4988, 0.8326, 0.4867], ["Ga", 0.5007, 0.3309, 0.4848], ["Ga", 0.6703, 0.6697, 0.4857], ["Ga", 0.8305, 0.0005, 0.4854], ["Ga", 0.6666, 0.1662, 0.4871], ["Ga", 0.8347, 0.4988, 0.4872], ["Ga", 0.0013, 0.8307, 0.4859], ["Ga", 0.0002, 0.3319, 0.4866], ["N", 0.0, 0.5, 0.4738], ["N", 0.1667, 0.8333, 0.4738], ["N", 0.0, 0.0, 0.4738], ["N", 0.1667, 0.3333, 0.4738], ["N", 0.3333, 0.6667, 0.4738], ["N", 0.3333, 0.1667, 0.4738], ["N", 0.5, 0.5, 0.4738], ["N", 0.6667, 0.8333, 0.4738], ["N", 0.5, 0.0, 0.4738], ["N", 0.6667, 0.3333, 0.4738], ["N", 0.8333, 0.6667, 0.4738], ["N", 0.8333, 0.1667, 0.4738], ["Ga", 0.0, 0.5, 0.4365], ["Ga", 0.1667, 0.8333, 0.4365], ["Ga", 0.0, 0.0, 0.4365], ["Ga", 0.1667, 0.3333, 0.4365], ["Ga", 0.3333, 0.6667, 0.4365], ["Ga", 0.3333, 0.1667, 0.4365], ["Ga", 0.5, 0.5, 0.4365], ["Ga", 0.6667, 0.8333, 0.4365], ["Ga", 0.5, 0.0, 0.4365], ["Ga", 0.6667, 0.3333, 0.4365], ["Ga", 0.8333, 0.6667, 0.4365], ["Ga", 0.8333, 0.1667, 0.4365], ["N", 0.1667, 0.6667, 0.4243], ["N", 0.3333, 1.0, 0.4243], ["N", 0.1667, 0.1667, 0.4243], ["N", 0.3333, 0.5, 0.4243], ["N", 0.5, 0.8333, 0.4243], ["N", 0.5, 0.3333, 0.4243], ["N", 0.6667, 0.6667, 0.4243], ["N", 0.8333, 1.0, 0.4243], ["N", 0.6667, 0.1667, 0.4243], ["N", 0.8333, 0.5, 0.4243], ["N", 0.0, 0.8333, 0.4243], ["N", 1.0, 0.3333, 0.4243], ["Ga", 0.1667, 0.6667, 0.3869], ["Ga", 0.3333, 1.0, 0.3869], ["Ga", 0.1667, 0.1667, 0.3869], ["Ga", 0.3333, 0.5, 0.3869], ["Ga", 0.5, 0.8333, 0.3869], ["Ga", 0.5, 0.3333, 0.3869], ["Ga", 0.6667, 0.6667, 0.3869], ["Ga", 0.8333, 1.0, 0.3869], ["Ga", 0.6667, 0.1667, 0.3869], ["Ga", 0.8333, 0.5, 0.3869], ["Ga", 0.0, 0.8333, 0.3869], ["Ga", 1.0, 0.3333, 0.3869], ["N", 0.0, 0.5, 0.3747], ["N", 0.1667, 0.8333, 0.3747], ["N", 0.0, 0.0, 0.3747], ["N", 0.1667, 0.3333, 0.3747], ["N", 0.3333, 0.6667, 0.3747], ["N", 0.3333, 0.1667, 0.3747], ["N", 0.5, 0.5, 0.3747], ["N", 0.6667, 0.8333, 0.3747], ["N", 0.5, 0.0, 0.3747], ["N", 0.6667, 0.3333, 0.3747], ["N", 0.8333, 0.6667, 0.3747], ["N", 0.8333, 0.1667, 0.3747], ["Ga", 0.0, 0.5, 0.3373], ["Ga", 0.1667, 0.8333, 0.3373], ["Ga", 0.0, 0.0, 0.3373], ["Ga", 0.1667, 0.3333, 0.3373], ["Ga", 0.3333, 0.6667, 0.3373], ["Ga", 0.3333, 0.1667, 0.3373], ["Ga", 0.5, 0.5, 0.3373], ["Ga", 0.6667, 0.8333, 0.3373], ["Ga", 0.5, 0.0, 0.3373], ["Ga", 0.6667, 0.3333, 0.3373], ["Ga", 0.8333, 0.6667, 0.3373], ["Ga", 0.8333, 0.1667, 0.3373], ["N", 0.1667, 0.6667, 0.3251], ["N", 0.3333, 1.0, 0.3251], ["N", 0.1667, 0.1667, 0.3251], ["N", 0.3333, 0.5, 0.3251], ["N", 0.5, 0.8333, 0.3251], ["N", 0.5, 0.3333, 0.3251], ["N", 0.6667, 0.6667, 0.3251], ["N", 0.8333, 1.0, 0.3251], ["N", 0.6667, 0.1667, 0.3251], ["N", 0.8333, 0.5, 0.3251], ["N", 0.0, 0.8333, 0.3251], ["N", 1.0, 0.3333, 0.3251], ["H", 0.3333, 1.0, 0.3056], ["H", 0.1667, 0.1667, 0.3056], ["H", 0.3333, 0.5, 0.3056], ["H", 0.5, 0.8333, 0.3056], ["H", 0.6667, 0.6667, 0.3056], ["H", 0.6667, 0.1667, 0.3056], ["H", 0.8333, 0.5, 0.3056], ["H", 0.0, 0.8333, 0.3056], ["H", 1.0, 0.3333, 0.3056], ["Ga", 0.0047, 0.5145, 0.9976], ["Ga", 0.1656, 0.8366, 0.0012], ["Ga", 0.9933, 0.9982, 0.9971], ["Ga", 0.1684, 0.3353, 0.9947], ["Ga", 0.3335, 0.6754, 0.9964], ["Ga", 0.3276, 0.1658, 0.002], ["Ga", 0.5051, 0.4936, 0.9968], ["Ga", 0.6555, 0.824, 0.0002], ["Ga", 0.5008, 0.0113, 0.9985], ["Ga", 0.6777, 0.3407, 0.002], ["Ga", 0.8335, 0.6681, 0.0102], ["Ga", 0.8368, 0.1709, 0.0073], ["N", 0.1706, 0.672, 0.0124], ["N", 0.3327, 0.0018, 0.0129], ["N", 0.1586, 0.1664, 0.0111], ["N", 0.3379, 0.5045, 0.0083], ["N", 0.4963, 0.8407, 0.0112], ["N", 0.5025, 0.3308, 0.0128], ["N", 0.6626, 0.6616, 0.0133], ["N", 0.8271, 0.9969, 0.0117], ["N", 0.6698, 0.1703, 0.0136], ["N", 0.8394, 0.5041, 0.0143], ["N", 0.9992, 0.8383, 0.013], ["N", 0.0041, 0.3421, 0.0104], ["Ga", 0.1681, 0.6674, 0.0492], ["Ga", 0.3341, 0.0005, 0.0498], ["Ga", 0.1651, 0.1674, 0.0486], ["Ga", 0.3341, 0.5011, 0.0474], ["Ga", 0.4978, 0.834, 0.0487], ["Ga", 0.5001, 0.3337, 0.0496], ["Ga", 0.6625, 0.6652, 0.0507], ["Ga", 0.8328, 0.9975, 0.0498], ["Ga", 0.6648, 0.166, 0.0507], ["Ga", 0.8346, 0.4978, 0.0512], ["Ga", 0.0034, 0.8373, 0.0507], ["Ga", 0.0042, 0.3375, 0.0492], ["N", 0.0, 0.5, 0.0618], ["N", 0.1667, 0.8333, 0.0618], ["N", 0.0, 0.0, 0.0618], ["N", 0.1667, 0.3333, 0.0618], ["N", 0.3333, 0.6667, 0.0618], ["N", 0.3333, 0.1667, 0.0618], ["N", 0.5, 0.5, 0.0618], ["N", 0.6667, 0.8333, 0.0618], ["N", 0.5, 0.0, 0.0618], ["N", 0.6667, 0.3333, 0.0618], ["N", 0.8333, 0.6667, 0.0618], ["N", 0.8333, 0.1667, 0.0618], ["Ga", 0.0, 0.5, 0.0992], ["Ga", 0.1667, 0.8333, 0.0992], ["Ga", 0.0, 0.0, 0.0992], ["Ga", 0.1667, 0.3333, 0.0992], ["Ga", 0.3333, 0.6667, 0.0992], ["Ga", 0.3333, 0.1667, 0.0992], ["Ga", 0.5, 0.5, 0.0992], ["Ga", 0.6667, 0.8333, 0.0992], ["Ga", 0.5, 0.0, 0.0992], ["Ga", 0.6667, 0.3333, 0.0992], ["Ga", 0.8333, 0.6667, 0.0992], ["Ga", 0.8333, 0.1667, 0.0992], ["N", 0.1667, 0.6667, 0.1114], ["N", 0.3333, 1.0, 0.1114], ["N", 0.1667, 0.1667, 0.1114], ["N", 0.3333, 0.5, 0.1114], ["N", 0.5, 0.8333, 0.1114], ["N", 0.5, 0.3333, 0.1114], ["N", 0.6667, 0.6667, 0.1114], ["N", 0.8333, 1.0, 0.1114], ["N", 0.6667, 0.1667, 0.1114], ["N", 0.8333, 0.5, 0.1114], ["N", 0.0, 0.8333, 0.1114], ["N", 1.0, 0.3333, 0.1114], ["Ga", 0.1667, 0.6667, 0.1487], ["Ga", 0.3333, 1.0, 0.1487], ["Ga", 0.1667, 0.1667, 0.1487], ["Ga", 0.3333, 0.5, 0.1487], ["Ga", 0.5, 0.8333, 0.1487], ["Ga", 0.5, 0.3333, 0.1487], ["Ga", 0.6667, 0.6667, 0.1487], ["Ga", 0.8333, 1.0, 0.1487], ["Ga", 0.6667, 0.1667, 0.1487], ["Ga", 0.8333, 0.5, 0.1487], ["Ga", 0.0, 0.8333, 0.1487], ["Ga", 1.0, 0.3333, 0.1487], ["N", 0.0, 0.5, 0.161], ["N", 0.1667, 0.8333, 0.161], ["N", 0.0, 0.0, 0.161], ["N", 0.1667, 0.3333, 0.161], ["N", 0.3333, 0.6667, 0.161], ["N", 0.3333, 0.1667, 0.161], ["N", 0.5, 0.5, 0.161], ["N", 0.6667, 0.8333, 0.161], ["N", 0.5, 0.0, 0.161], ["N", 0.6667, 0.3333, 0.161], ["N", 0.8333, 0.6667, 0.161], ["N", 0.8333, 0.1667, 0.161], ["Ga", 0.0, 0.5, 0.1983], ["Ga", 0.1667, 0.8333, 0.1983], ["Ga", 0.0, 0.0, 0.1983], ["Ga", 0.1667, 0.3333, 0.1983], ["Ga", 0.3333, 0.6667, 0.1983], ["Ga", 0.3333, 0.1667, 0.1983], ["Ga", 0.5, 0.5, 0.1983], ["Ga", 0.6667, 0.8333, 0.1983], ["Ga", 0.5, 0.0, 0.1983], ["Ga", 0.6667, 0.3333, 0.1983], ["Ga", 0.8333, 0.6667, 0.1983], ["Ga", 0.8333, 0.1667, 0.1983], ["N", 0.1667, 0.6667, 0.2106], ["N", 0.3333, 1.0, 0.2106], ["N", 0.1667, 0.1667, 0.2106], ["N", 0.3333, 0.5, 0.2106], ["N", 0.5, 0.8333, 0.2106], ["N", 0.5, 0.3333, 0.2106], ["N", 0.6667, 0.6667, 0.2106], ["N", 0.8333, 1.0, 0.2106], ["N", 0.6667, 0.1667, 0.2106], ["N", 0.8333, 0.5, 0.2106], ["N", 0.0, 0.8333, 0.2106], ["N", 1.0, 0.3333, 0.2106], ["H", 0.3333, 1.0, 0.23], ["H", 0.1667, 0.1667, 0.23], ["H", 0.3333, 0.5, 0.23], ["H", 0.5, 0.8333, 0.23], ["H", 0.6667, 0.6667, 0.23], ["H", 0.6667, 0.1667, 0.23], ["H", 0.8333, 0.5, 0.23], ["H", 0.0, 0.8333, 0.23], ["H", 1.0, 0.3333, 0.23], ["Nb", 0.5242, 0.2547, 0.9541], ["Ba", 0.8365, 0.682, 0.9462], ["O", 0.5086, 0.2559, 0.9203], ["Ba", 0.4767, 0.0565, 0.8854], ["O", 0.445, 0.4869, 0.6379], ["O", 0.7182, 0.7729, 0.917], ["O", 0.4661, 0.5672, 0.8693], ["Ba", 0.9055, 0.9258, 0.6958], ["O", 0.9002, 0.6965, 0.7427], ["O", 0.7064, 0.0607, 0.8966], ["Ba", 0.0884, 0.2321, 0.6002], ["O", 0.0556, 0.1331, 0.7232], ["O", 0.8523, 0.1651, 0.5722], ["O", 0.9523, 0.9697, 0.9632], ["O", 0.3194, 0.925, 0.9225], ["O", 0.8603, 0.995, 0.6109], ["O", 0.162, 0.0165, 0.6776], ["Ba", 0.6376, 0.461, 0.6628], ["O", 0.5226, 0.2279, 0.8457], ["Ba", 0.4429, 0.1225, 0.595], ["Ba", 0.9498, 0.5886, 0.7878], ["Ba", 0.3221, 0.8935, 0.7629], ["O", 0.1826, 0.8555, 0.5742], ["O", 0.8582, 0.6694, 0.6853], ["O", 0.1914, 0.5489, 0.8488], ["Nb", 0.6362, 0.9509, 0.7305], ["O", 0.018, 0.5431, 0.7122], ["Nb", 0.3809, 0.0989, 0.8256], ["Ba", 0.1095, 0.0865, 0.7695], ["O", 0.155, 0.8687, 0.9666], ["Ba", 0.5502, 0.9655, 0.6619], ["Ba", 0.4608, 0.5966, 0.9341], ["O", 0.5612, 0.8435, 0.6176], ["O", 0.2011, 0.1004, 0.6213], ["O", 0.6166, 0.7692, 0.9676], ["Ba", 0.0465, 0.4391, 0.9297], ["Ba", 0.9379, 0.2693, 0.7155], ["O", 0.7036, 0.4204, 0.7154], ["O", 0.2923, 0.1918, 0.8132], ["O", 0.461, 0.8983, 0.7152], ["O", 0.8591, 0.1643, 0.8476], ["O", 0.3377, 0.1789, 0.9669], ["Nb", 0.2699, 0.049, 0.6493], ["Nb", 0.3001, 0.5091, 0.6509], ["O", 0.5555, 0.8658, 0.7635], ["O", 0.5249, 0.0821, 0.9655], ["Ba", 0.3068, 0.7384, 0.6001], ["O", 0.6718, 0.8313, 0.5713], ["O", 0.011, 0.2098, 0.9002], ["Nb", 0.2069, 0.7792, 0.9424], ["Nb", 0.8656, 0.2098, 0.8818], ["O", 0.9723, 0.9022, 0.855], ["Ba", 0.0591, 0.7111, 0.8667], ["O", 0.0548, 0.6956, 0.9199], ["O", 0.7414, 0.0413, 0.6966], ["O", 0.6995, 0.8223, 0.7264], ["Nb", 0.346, 0.6385, 0.8699], ["Nb", 0.9234, 0.851, 0.8211], ["Nb", 0.6979, 0.9846, 0.5975], ["O", 0.7248, 0.7732, 0.8163], ["Ba", 0.1209, 0.2671, 0.832], ["O", 0.7634, 0.5422, 0.6227], ["Ba", 0.1492, 0.1232, 0.9338], ["O", 0.2856, 0.2878, 0.5618], ["O", 0.6794, 0.1297, 0.6149], ["O", 0.7123, 0.3581, 0.967], ["O", 0.2237, 0.4065, 0.6803], ["Ba", 0.2989, 0.2391, 0.7106], ["Nb", 0.2698, 0.4948, 0.7737], ["O", 0.8833, 0.6525, 0.8304], ["O", 0.4538, 0.1822, 0.6564], ["O", 0.3111, 0.7028, 0.9611], ["O", 0.1702, 0.4697, 0.6243], ["Ba", 0.6024, 0.5713, 0.5937], ["O", 0.8818, 0.3789, 0.8884], ["O", 0.0114, 0.5712, 0.9653], ["O", 0.4703, 0.053, 0.7996], ["O", 0.6881, 0.4733, 0.7847], ["O", 0.519, 0.9735, 0.5724], ["O", 0.1163, 0.3298, 0.7843], ["O", 0.2789, 0.9539, 0.8481], ["Ba", 0.8355, 0.3911, 0.5989], ["O", 0.2059, 0.6191, 0.7657], ["O", 0.279, 0.624, 0.9037], ["O", 0.1543, 0.3264, 0.9602], ["Ba", 0.5894, 0.2587, 0.7589], ["O", 0.5362, 0.4538, 0.9635], ["Nb", 0.8745, 0.5857, 0.7147], ["Ba", 0.6421, 0.6651, 0.7652], ["Ba", 0.2828, 0.6327, 0.7116], ["O", 0.8415, 0.6615, 0.5718], ["O", 0.4679, 0.8257, 0.8627], ["Ba", 0.7139, 0.835, 0.8726], ["O", 0.0485, 0.8527, 0.7951], ["O", 0.3352, 0.1186, 0.7474], ["O", 0.7374, 0.1309, 0.7468], ["O", 0.177, 0.5302, 0.5599], ["O", 0.9446, 0.0275, 0.8084], ["O", 0.367, 0.6881, 0.6626], ["O", 0.6268, 0.3324, 0.571], ["Ba", 0.7404, 0.9819, 0.9419], ["Ba", 0.9762, 0.8191, 0.6066], ["O", 0.4112, 0.5482, 0.7969], ["Ba", 0.6925, 0.9946, 0.8057], ["Ba", 0.5983, 0.4924, 0.8281], ["O", 0.2811, 0.8989, 0.6358], ["O", 0.3414, 0.4757, 0.7423]]}, "structure_after_r2scan": {"lattice_angstrom": [[9.567, 5.524, 0.0], [-9.567, 5.524, 0.0], [0.0, 0.0, 52.381]], "sites_fractional": [["Ga", 0.0267, 0.5065, 0.535], ["Ga", 0.1722, 0.8435, 0.5394], ["Ga", 0.9927, 0.9956, 0.5281], ["Ga", 0.1815, 0.3365, 0.5368], ["Ga", 0.316, 0.6557, 0.5347], ["Ga", 0.3273, 0.1841, 0.5359], ["Ga", 0.5013, 0.4991, 0.5287], ["Ga", 0.6621, 0.8302, 0.5379], ["Ga", 0.504, 0.9984, 0.5386], ["Ga", 0.6663, 0.3322, 0.5373], ["Ga", 0.8403, 0.6624, 0.538], ["Ga", 0.8369, 0.1678, 0.5375], ["N", 0.169, 0.6827, 0.5216], ["N", 0.3391, 0.0142, 0.5264], ["N", 0.1574, 0.1616, 0.521], ["N", 0.3366, 0.5019, 0.5219], ["N", 0.4922, 0.8251, 0.5247], ["N", 0.5022, 0.3337, 0.5221], ["N", 0.6718, 0.6666, 0.5243], ["N", 0.8256, 0.9961, 0.5231], ["N", 0.669, 0.1662, 0.5245], ["N", 0.8435, 0.4958, 0.5252], ["N", 0.0015, 0.8324, 0.5239], ["N", 0.0086, 0.3308, 0.5241], ["Ga", 0.1665, 0.6692, 0.4854], ["Ga", 0.3344, 0.0016, 0.488], ["Ga", 0.167, 0.1674, 0.4846], ["Ga", 0.3321, 0.5004, 0.4848], ["Ga", 0.4985, 0.8325, 0.4872], ["Ga", 0.5007, 0.3314, 0.4852], ["Ga", 0.6698, 0.6692, 0.4863], ["Ga", 0.8302, 0.0002, 0.4857], ["Ga", 0.6665, 0.1663, 0.4873], ["Ga", 0.8349, 0.4987, 0.4874], ["Ga", 0.0012, 0.8308, 0.4862], ["Ga", 0.0005, 0.3323, 0.4868], ["N", 0.0, 0.5, 0.4738], ["N", 0.1667, 0.8333, 0.4738], ["N", 0.0, 0.0, 0.4738], ["N", 0.1667, 0.3333, 0.4738], ["N", 0.3333, 0.6667, 0.4738], ["N", 0.3333, 0.1667, 0.4738], ["N", 0.5, 0.5, 0.4738], ["N", 0.6667, 0.8333, 0.4738], ["N", 0.5, 0.0, 0.4738], ["N", 0.6667, 0.3333, 0.4738], ["N", 0.8333, 0.6667, 0.4738], ["N", 0.8333, 0.1667, 0.4738], ["Ga", 0.0, 0.5, 0.4365], ["Ga", 0.1667, 0.8333, 0.4365], ["Ga", 0.0, 0.0, 0.4365], ["Ga", 0.1667, 0.3333, 0.4365], ["Ga", 0.3333, 0.6667, 0.4365], ["Ga", 0.3333, 0.1667, 0.4365], ["Ga", 0.5, 0.5, 0.4365], ["Ga", 0.6667, 0.8333, 0.4365], ["Ga", 0.5, 0.0, 0.4365], ["Ga", 0.6667, 0.3333, 0.4365], ["Ga", 0.8333, 0.6667, 0.4365], ["Ga", 0.8333, 0.1667, 0.4365], ["N", 0.1667, 0.6667, 0.4243], ["N", 0.3333, 1.0, 0.4243], ["N", 0.1667, 0.1667, 0.4243], ["N", 0.3333, 0.5, 0.4243], ["N", 0.5, 0.8333, 0.4243], ["N", 0.5, 0.3333, 0.4243], ["N", 0.6667, 0.6667, 0.4243], ["N", 0.8333, 1.0, 0.4243], ["N", 0.6667, 0.1667, 0.4243], ["N", 0.8333, 0.5, 0.4243], ["N", 0.0, 0.8333, 0.4243], ["N", 1.0, 0.3333, 0.4243], ["Ga", 0.1667, 0.6667, 0.3869], ["Ga", 0.3333, 1.0, 0.3869], ["Ga", 0.1667, 0.1667, 0.3869], ["Ga", 0.3333, 0.5, 0.3869], ["Ga", 0.5, 0.8333, 0.3869], ["Ga", 0.5, 0.3333, 0.3869], ["Ga", 0.6667, 0.6667, 0.3869], ["Ga", 0.8333, 1.0, 0.3869], ["Ga", 0.6667, 0.1667, 0.3869], ["Ga", 0.8333, 0.5, 0.3869], ["Ga", 0.0, 0.8333, 0.3869], ["Ga", 1.0, 0.3333, 0.3869], ["N", 0.0, 0.5, 0.3747], ["N", 0.1667, 0.8333, 0.3747], ["N", 0.0, 0.0, 0.3747], ["N", 0.1667, 0.3333, 0.3747], ["N", 0.3333, 0.6667, 0.3747], ["N", 0.3333, 0.1667, 0.3747], ["N", 0.5, 0.5, 0.3747], ["N", 0.6667, 0.8333, 0.3747], ["N", 0.5, 0.0, 0.3747], ["N", 0.6667, 0.3333, 0.3747], ["N", 0.8333, 0.6667, 0.3747], ["N", 0.8333, 0.1667, 0.3747], ["Ga", 0.0, 0.5, 0.3373], ["Ga", 0.1667, 0.8333, 0.3373], ["Ga", 0.0, 0.0, 0.3373], ["Ga", 0.1667, 0.3333, 0.3373], ["Ga", 0.3333, 0.6667, 0.3373], ["Ga", 0.3333, 0.1667, 0.3373], ["Ga", 0.5, 0.5, 0.3373], ["Ga", 0.6667, 0.8333, 0.3373], ["Ga", 0.5, 0.0, 0.3373], ["Ga", 0.6667, 0.3333, 0.3373], ["Ga", 0.8333, 0.6667, 0.3373], ["Ga", 0.8333, 0.1667, 0.3373], ["N", 0.1667, 0.6667, 0.3251], ["N", 0.3333, 1.0, 0.3251], ["N", 0.1667, 0.1667, 0.3251], ["N", 0.3333, 0.5, 0.3251], ["N", 0.5, 0.8333, 0.3251], ["N", 0.5, 0.3333, 0.3251], ["N", 0.6667, 0.6667, 0.3251], ["N", 0.8333, 1.0, 0.3251], ["N", 0.6667, 0.1667, 0.3251], ["N", 0.8333, 0.5, 0.3251], ["N", 0.0, 0.8333, 0.3251], ["N", 1.0, 0.3333, 0.3251], ["H", 0.3333, 1.0, 0.3056], ["H", 0.1667, 0.1667, 0.3056], ["H", 0.3333, 0.5, 0.3056], ["H", 0.5, 0.8333, 0.3056], ["H", 0.6667, 0.6667, 0.3056], ["H", 0.6667, 0.1667, 0.3056], ["H", 0.8333, 0.5, 0.3056], ["H", 0.0, 0.8333, 0.3056], ["H", 1.0, 0.3333, 0.3056], ["Ga", 0.0064, 0.5112, 0.9982], ["Ga", 0.1655, 0.833, 0.9992], ["Ga", 0.9923, 0.9962, 0.9967], ["Ga", 0.1665, 0.333, 0.9947], ["Ga", 0.3325, 0.6746, 0.9965], ["Ga", 0.3257, 0.1633, 0.0021], ["Ga", 0.504, 0.4915, 0.9974], ["Ga", 0.6544, 0.8214, 0.9997], ["Ga", 0.4987, 0.0087, 0.9981], ["Ga", 0.6775, 0.3391, 0.0012], ["Ga", 0.8348, 0.668, 0.0097], ["Ga", 0.8351, 0.1676, 0.0068], ["N", 0.1701, 0.671, 0.0127], ["N", 0.3306, 0.9986, 0.0125], ["N", 0.1573, 0.1648, 0.0113], ["N", 0.337, 0.5025, 0.0086], ["N", 0.4968, 0.8401, 0.0112], ["N", 0.502, 0.3279, 0.0129], ["N", 0.6631, 0.6597, 0.0135], ["N", 0.8261, 0.9943, 0.0117], ["N", 0.6688, 0.1688, 0.0131], ["N", 0.8388, 0.5026, 0.0139], ["N", 0.0009, 0.8376, 0.0127], ["N", 0.0028, 0.3385, 0.0109], ["Ga", 0.1682, 0.6678, 0.049], ["Ga", 0.3334, 0.9995, 0.0493], ["Ga", 0.1647, 0.1672, 0.0485], ["Ga", 0.3336, 0.5007, 0.0472], ["Ga", 0.4977, 0.8341, 0.0484], ["Ga", 0.5001, 0.3332, 0.0495], ["Ga", 0.6629, 0.6651, 0.0505], ["Ga", 0.8327, 0.9972, 0.0495], ["Ga", 0.6646, 0.1659, 0.0502], ["Ga", 0.8343, 0.4977, 0.0508], ["Ga", 0.0041, 0.8375, 0.0501], ["Ga", 0.0038, 0.3369, 0.0491], ["N", 0.0, 0.5, 0.0618], ["N", 0.1667, 0.8333, 0.0618], ["N", 0.0, 0.0, 0.0618], ["N", 0.1667, 0.3333, 0.0618], ["N", 0.3333, 0.6667, 0.0618], ["N", 0.3333, 0.1667, 0.0618], ["N", 0.5, 0.5, 0.0618], ["N", 0.6667, 0.8333, 0.0618], ["N", 0.5, 0.0, 0.0618], ["N", 0.6667, 0.3333, 0.0618], ["N", 0.8333, 0.6667, 0.0618], ["N", 0.8333, 0.1667, 0.0618], ["Ga", 0.0, 0.5, 0.0992], ["Ga", 0.1667, 0.8333, 0.0992], ["Ga", 0.0, 0.0, 0.0992], ["Ga", 0.1667, 0.3333, 0.0992], ["Ga", 0.3333, 0.6667, 0.0992], ["Ga", 0.3333, 0.1667, 0.0992], ["Ga", 0.5, 0.5, 0.0992], ["Ga", 0.6667, 0.8333, 0.0992], ["Ga", 0.5, 0.0, 0.0992], ["Ga", 0.6667, 0.3333, 0.0992], ["Ga", 0.8333, 0.6667, 0.0992], ["Ga", 0.8333, 0.1667, 0.0992], ["N", 0.1667, 0.6667, 0.1114], ["N", 0.3333, 1.0, 0.1114], ["N", 0.1667, 0.1667, 0.1114], ["N", 0.3333, 0.5, 0.1114], ["N", 0.5, 0.8333, 0.1114], ["N", 0.5, 0.3333, 0.1114], ["N", 0.6667, 0.6667, 0.1114], ["N", 0.8333, 1.0, 0.1114], ["N", 0.6667, 0.1667, 0.1114], ["N", 0.8333, 0.5, 0.1114], ["N", 0.0, 0.8333, 0.1114], ["N", 1.0, 0.3333, 0.1114], ["Ga", 0.1667, 0.6667, 0.1487], ["Ga", 0.3333, 1.0, 0.1487], ["Ga", 0.1667, 0.1667, 0.1487], ["Ga", 0.3333, 0.5, 0.1487], ["Ga", 0.5, 0.8333, 0.1487], ["Ga", 0.5, 0.3333, 0.1487], ["Ga", 0.6667, 0.6667, 0.1487], ["Ga", 0.8333, 1.0, 0.1487], ["Ga", 0.6667, 0.1667, 0.1487], ["Ga", 0.8333, 0.5, 0.1487], ["Ga", 0.0, 0.8333, 0.1487], ["Ga", 1.0, 0.3333, 0.1487], ["N", 0.0, 0.5, 0.161], ["N", 0.1667, 0.8333, 0.161], ["N", 0.0, 0.0, 0.161], ["N", 0.1667, 0.3333, 0.161], ["N", 0.3333, 0.6667, 0.161], ["N", 0.3333, 0.1667, 0.161], ["N", 0.5, 0.5, 0.161], ["N", 0.6667, 0.8333, 0.161], ["N", 0.5, 0.0, 0.161], ["N", 0.6667, 0.3333, 0.161], ["N", 0.8333, 0.6667, 0.161], ["N", 0.8333, 0.1667, 0.161], ["Ga", 0.0, 0.5, 0.1983], ["Ga", 0.1667, 0.8333, 0.1983], ["Ga", 0.0, 0.0, 0.1983], ["Ga", 0.1667, 0.3333, 0.1983], ["Ga", 0.3333, 0.6667, 0.1983], ["Ga", 0.3333, 0.1667, 0.1983], ["Ga", 0.5, 0.5, 0.1983], ["Ga", 0.6667, 0.8333, 0.1983], ["Ga", 0.5, 0.0, 0.1983], ["Ga", 0.6667, 0.3333, 0.1983], ["Ga", 0.8333, 0.6667, 0.1983], ["Ga", 0.8333, 0.1667, 0.1983], ["N", 0.1667, 0.6667, 0.2106], ["N", 0.3333, 1.0, 0.2106], ["N", 0.1667, 0.1667, 0.2106], ["N", 0.3333, 0.5, 0.2106], ["N", 0.5, 0.8333, 0.2106], ["N", 0.5, 0.3333, 0.2106], ["N", 0.6667, 0.6667, 0.2106], ["N", 0.8333, 1.0, 0.2106], ["N", 0.6667, 0.1667, 0.2106], ["N", 0.8333, 0.5, 0.2106], ["N", 0.0, 0.8333, 0.2106], ["N", 1.0, 0.3333, 0.2106], ["H", 0.3333, 1.0, 0.23], ["H", 0.1667, 0.1667, 0.23], ["H", 0.3333, 0.5, 0.23], ["H", 0.5, 0.8333, 0.23], ["H", 0.6667, 0.6667, 0.23], ["H", 0.6667, 0.1667, 0.23], ["H", 0.8333, 0.5, 0.23], ["H", 0.0, 0.8333, 0.23], ["H", 1.0, 0.3333, 0.23], ["Nb", 0.5139, 0.2478, 0.9541], ["Ba", 0.8128, 0.6549, 0.9464], ["O", 0.4863, 0.2415, 0.9206], ["Ba", 0.4706, 0.0459, 0.8867], ["O", 0.4679, 0.4932, 0.6387], ["O", 0.69, 0.7335, 0.9166], ["O", 0.3933, 0.5151, 0.8799], ["Ba", 0.8884, 0.9096, 0.6961], ["O", 0.8803, 0.6586, 0.7465], ["O", 0.6798, 0.9928, 0.8909], ["Ba", 0.0894, 0.2322, 0.6006], ["O", 0.0393, 0.1052, 0.7249], ["O", 0.8573, 0.1648, 0.5716], ["O", 0.9489, 0.966, 0.9631], ["O", 0.2835, 0.8832, 0.9185], ["O", 0.8604, 0.9939, 0.6109], ["O", 0.1482, 0.0163, 0.676], ["Ba", 0.641, 0.4399, 0.6634], ["O", 0.5078, 0.2037, 0.8451], ["Ba", 0.4603, 0.1331, 0.5976], ["Ba", 0.9228, 0.5608, 0.7924], ["Ba", 0.2981, 0.8581, 0.7631], ["O", 0.1817, 0.851, 0.5738], ["O", 0.843, 0.6481, 0.6888], ["O", 0.1296, 0.5075, 0.857], ["Nb", 0.6139, 0.9175, 0.7326], ["O", 0.9979, 0.5114, 0.7141], ["Nb", 0.3594, 0.0732, 0.8265], ["Ba", 0.0929, 0.0502, 0.7708], ["O", 0.1481, 0.8442, 0.9648], ["Ba", 0.5445, 0.9616, 0.6663], ["Ba", 0.427, 0.5681, 0.9367], ["O", 0.5601, 0.8603, 0.6188], ["O", 0.2071, 0.1045, 0.6202], ["O", 0.6109, 0.7553, 0.9679], ["Ba", 0.9768, 0.3876, 0.9315], ["Ba", 0.9238, 0.2446, 0.7279], ["O", 0.6848, 0.3907, 0.7172], ["O", 0.2744, 0.1683, 0.8136], ["O", 0.4448, 0.8737, 0.7156], ["O", 0.8466, 0.161, 0.8452], ["O", 0.3284, 0.1706, 0.9672], ["Nb", 0.257, 0.0368, 0.6485], ["Nb", 0.3178, 0.5097, 0.6509], ["O", 0.5175, 0.8164, 0.7636], ["O", 0.5195, 0.079, 0.9652], ["Ba", 0.3057, 0.738, 0.6015], ["O", 0.6676, 0.8285, 0.5722], ["O", 0.9822, 0.1797, 0.9011], ["Nb", 0.1816, 0.738, 0.9397], ["Nb", 0.8346, 0.1617, 0.8805], ["O", 0.9307, 0.8825, 0.8563], ["Ba", 0.0389, 0.7186, 0.8692], ["O", 0.0129, 0.661, 0.9201], ["O", 0.729, 0.0297, 0.7017], ["O", 0.6813, 0.7939, 0.7273], ["Nb", 0.2795, 0.5931, 0.8789], ["Nb", 0.8891, 0.8263, 0.8224], ["Nb", 0.7009, 0.9914, 0.598], ["O", 0.6925, 0.7475, 0.8153], ["Ba", 0.1001, 0.2478, 0.8309], ["O", 0.7688, 0.537, 0.623], ["Ba", 0.1442, 0.1168, 0.933], ["O", 0.2893, 0.2925, 0.5616], ["O", 0.6974, 0.1467, 0.6139], ["O", 0.7072, 0.3538, 0.9661], ["O", 0.2422, 0.4015, 0.6794], ["Ba", 0.2823, 0.2197, 0.7117], ["Nb", 0.24, 0.462, 0.774], ["O", 0.8453, 0.629, 0.8337], ["O", 0.4478, 0.1512, 0.6552], ["O", 0.3097, 0.6988, 0.9623], ["O", 0.1908, 0.4724, 0.6239], ["Ba", 0.6088, 0.5698, 0.5946], ["O", 0.7949, 0.2903, 0.8934], ["O", 0.0104, 0.5559, 0.9655], ["O", 0.4386, 0.0153, 0.8005], ["O", 0.6593, 0.4399, 0.7867], ["O", 0.5234, 0.9806, 0.5727], ["O", 0.0809, 0.2926, 0.7806], ["O", 0.2596, 0.9437, 0.8516], ["Ba", 0.8519, 0.4073, 0.5976], ["O", 0.1741, 0.5856, 0.7679], ["O", 0.2189, 0.5922, 0.9134], ["O", 0.1469, 0.32, 0.9605], ["Ba", 0.5645, 0.2266, 0.7602], ["O", 0.5282, 0.4439, 0.9645], ["Nb", 0.8564, 0.5563, 0.7174], ["Ba", 0.6114, 0.6272, 0.7656], ["Ba", 0.2647, 0.6067, 0.7115], ["O", 0.8468, 0.6574, 0.5719], ["O", 0.402, 0.7737, 0.8701], ["Ba", 0.6468, 0.7619, 0.8717], ["O", 0.0238, 0.8236, 0.7991], ["O", 0.3173, 0.0888, 0.7473], ["O", 0.7084, 0.0845, 0.7539], ["O", 0.1763, 0.5352, 0.5606], ["O", 0.9221, 0.0034, 0.8083], ["O", 0.3733, 0.6852, 0.6632], ["O", 0.6298, 0.337, 0.571], ["Ba", 0.7317, 0.9504, 0.9382], ["Ba", 0.9833, 0.8195, 0.6068], ["O", 0.3632, 0.4976, 0.8001], ["Ba", 0.6773, 0.9805, 0.8029], ["Ba", 0.5676, 0.4577, 0.8281], ["O", 0.2339, 0.8708, 0.6352], ["O", 0.3237, 0.4532, 0.7433]]}, "definitions": "The barrier for holes is the channel's valence edge less the insulator's, and that for electrons is the insulator's conduction edge less the channel's. By our own rule, the glass's valence edge passes over one filled level for every 20 anions, which in oxides usually puts it 0.2 to 0.7 eV under the highest, and with nitrogen can put it further. Its conduction edge passes over up to as many empty levels that are spread over fewer than ten atoms.", "run_times": ["r²SCAN and HSE06 on the channel's crystal (4 atoms): 11 s on 16 vCPUs (Intel Xeon).", "melt, quench and vibrations of the glass with PET-MAD, 6 runs (98 atoms): 2,192 to 2,291 s each on 4 vCPUs (AMD EPYC).", "r²SCAN relaxation of the glass in the DFT code, 6 runs (98 atoms): 448 to 1,599 s each on 16 vCPUs (AMD EPYC, Intel Xeon).", "levels of the glass in the DFT code, once with HSE06 and twice with dielectric-dependent PBE0, 6 runs (98 atoms): 342 to 1,246 s each on 16 vCPUs (AMD EPYC, Intel Xeon).", "melt and quench of the insulator on the channel with PET-MAD, 10 runs (275 atoms): 850 to 1,820 s each on 16 vCPUs (AMD EPYC, Intel Xeon).", "r²SCAN relaxation of the stack in the DFT code, 10 runs (365 atoms): 582 to 1,491 s each on 16 vCPUs (Intel Xeon)."]}